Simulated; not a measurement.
{"formula": "La3LuSe6", "space_group": "Pnnm", "property": "relaxed structure and ground state", "method": {"name": "PBEsol", "program": "VASP 6.6.1", "in_general": "The crystal is relaxed with density functional theory in VASP, a plane-wave PAW code, using PBEsol, a GGA functional, with spin. DFT starts from a learned potential's guess (PET-MAD or PET-OMat) where that lies near the starting structure, and from the starting structure too where the guess goes far. A few collinear magnetic orders are tried wherever a moment survives, and the relaxation keeps the starting symmetry unless such an order lowers it. All this is at 0 K, for perfectly ordered crystals, without zero-point energy, spin–orbit coupling, a Hubbard U or long-range dispersion forces. VASP gives the energies, forces and stresses, and our own optimiser moves the atoms and the cell, with the stress corrected for the finite cutoff."}, "structure": {"cell": {"a": 14.534, "b": 17.471, "c": 4.133}, "sites": [["La", "4g", 0.2486, 0.0998, 0], ["La", "4g", 0.3208, 0.8486, 0], ["La", "4g", 0.4497, 0.2824, 0], ["Lu", "2a", 0, 0, 0], ["Lu", "2c", 0, 0.5, 0], ["Se", "4g", 0.103, 0.2445, 0], ["Se", "4g", 0.127, 0.8905, 0], ["Se", "4g", 0.1862, 0.7101, 0], ["Se", "4g", 0.1881, 0.4767, 0], ["Se", "4g", 0.4086, 0.5781, 0], ["Se", "4g", 0.4752, 0.1056, 0]], "relaxed_in": "PBEsol", "starting_structure": "a measured one from the Crystallography Open Database", "before_relaxation": {"space_group": "Pnnm", "cell": {"a": 14.62, "b": 17.574, "c": 4.154}, "sites": [["La", "4g", 0.2483, 0.0998, 0], ["La", "4g", 0.3191, 0.8488, 0], ["La", "4g", 0.4509, 0.2814, 0], ["Lu", "2a", 0, 0, 0], ["Lu", "2c", 0, 0.5, 0], ["Se", "4g", 0.105, 0.2457, 0], ["Se", "4g", 0.1255, 0.8902, 0], ["Se", "4g", 0.1866, 0.7102, 0], ["Se", "4g", 0.1875, 0.4764, 0], ["Se", "4g", 0.4091, 0.5785, 0], ["Se", "4g", 0.4767, 0.1051, 0]]}}, "values": {"volume_Å3_per_atom": 26.23, "density_g_per_cm3": 6.74, "formation_energy_eV_per_atom": -1.994, "band_gap_eV": 0.21, "least_direct_gap_eV": 0.21, "magnetic_order": "none"}, "measured": ["Measured at 193 K: a = 14.620 Å, b = 17.574 Å and c = 4.154 Å (Jin et al., Inorganic Chemistry, 2007; COD 4338937). The relaxed volume is 1.7% smaller. In the measured cell, the relaxed fractional coordinates put every atom within 0.04 Å of its measured place."], "notes_on_the_results": {"notes": ["Relaxed La₃LuSe₆: space group Pnnm, 40 atoms in the primitive cell, 26.23 Å³ per atom, 6.74 g/cm³", "Neighbours: La1 has 8 Se at 2.98 to 3.30 Å [1 more Se at 4.06 Å]. La2 has 7 Se at 2.91 to 3.11 Å. La3 has 8 Se at 3.01 to 3.19 Å. Lu1 and Lu2 have 6 Se at 2.66 to 2.81 Å [LuSe₆ octahedron, angles 85 to 95°]. Se1 and Se3 have 5 La at 2.97 to 3.30 Å. Se2 has 1 Lu at 2.66 Å and 3 La (1 at 2.91 and 2 at 3.01 Å). Se4 has 1 Lu at 2.76 Å and 4 La (2 at 3.05 and 2 at 3.12 Å). Se5 and Se6 have 2 Lu at 2.79 to 2.81 Å and 3 La at 3.07 to 3.29 Å.", "Formation energy: −1.994 eV per atom, from double hcp La (space group P6_3/mmc), hcp Lu (space group P6_3/mmc) and trigonal Se (space group P3_121).", "Magnetism: no moments survive from a start with parallel spins.", "Band gap (PBEsol): 0.21 eV, direct, at Γ."]}, "run_times": {"this_calculation": ["The learned potential PET-MAD, first guess at the structure, which DFT may not use (40 atoms): 10 s on 4 vCPUs (AMD EPYC).", "VASP, PBEsol single point, 3 runs (40 atoms): from 6.8 min (6 k-points, spin-polarised, light settings) to 19 min (24 k-points) on 32 vCPUs, summing to 44 min.", "The learned potential PET-OMat, finite-difference Hessian to precondition DFT's relaxation (40 atoms): 13 s on 4 vCPUs (AMD EPYC).", "VASP, PBEsol relaxation (40 atoms, 10 k-points, 4 steps): 40 min on 32 vCPUs (AMD EPYC).", "VASP, PBEsol single point with band energies (40 atoms, 24 k-points, bands at 73 k-points): 1.8 h on 32 vCPUs (AMD EPYC).", "Together these used 102 vCPU-hours."]}}